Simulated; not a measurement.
{"formula": "K2LiReO4", "space_group": "I-4", "property": "band gap", "method": {"name": "HSE06, without phonons or spin–orbit coupling, but for the values that name the coupling", "program": "dft", "known_error": "In our tests on 25 oxides of early transition metals to which it gave 2 to 4 eV, HSE06 missed the measured gap, mostly an edge of absorption, by 0.4 eV on average, and was usually too wide."}, "notes": ["HSE06's band edges were sought on its k-mesh, at points where the ground state's bands lie at or near their edges, and where its own levels pointed to a narrower gap. So a place that symmetry doesn't fix is usually taken from those bands, and is only rough.", "The change that spin–orbit coupling makes to the gap is from HSE06 made self-consistent with it.", "Coordinates of k are in the reciprocal axes of the conventional cell."], "values": {"band_gap_eV": 2.96, "gap_type": "indirect", "valence_top_at": "zone-boundary point k = (0.5, 0.5, 0.5)", "conduction_bottom_at": "Γ", "least_direct_gap_eV": 3.06, "least_direct_gap_at": "near k = (0.4, 0.16, 0.38)", "band_gap_with_spin_orbit_eV": 2.86, "least_direct_gap_with_spin_orbit_eV": 2.94}, "structure": {"cell": {"a": 5.934, "c": 7.075}, "sites": [["K", "2a", 0, 0, 0], ["K", "2c", 0, 0.5, 0.25], ["Li", "2b", 0, 0, 0.5], ["Re", "2d", 0, 0.5, 0.75], ["O", "8g", 0.1279, 0.238, 0.6719]], "relaxed_in": "r²SCAN", "starting_structure": "a calculated one from the Alexandria database"}, "ground_state": {"method": "r²SCAN", "program": "dft", "energy_above_hull_meV_per_atom": 71, "band_gap_eV": 1.92, "band_gap_with_spin_orbit_eV": 1.82, "magnetic_order": "none"}, "run_times": {"this_property": ["HSE06 single point with band energies, 2 runs (8 atoms): 6 s (3×3×3 k-mesh, bands at 3 k-points) and 19 s (108 k-points, bands at 5 k-points) on 16 vCPUs (Intel Xeon).", "HSE06+SOC single point with band energies (8 atoms, 3×3×3 k-mesh, bands at 3 k-points): 45 s on 16 vCPUs (Intel Xeon).", "Together these used 19 vCPU-minutes."]}}